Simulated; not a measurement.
{"formula": "NH4AsO2", "space_group": "P2_1/c", "property": "effective masses", "method": {"name": "r²SCAN+rVV10 without spin–orbit coupling or phonons, as the bare bands' conductivity masses, averaged over each edge's carriers at 300 K", "program": "The DFT code and BoltzTraP2 26.3.1", "known_error": "In our tests against HSE06 with spin–orbit coupling, r²SCAN's mean masses were 8% off for the electrons of 12 semiconductors and 13% off for the holes of nine, which were mostly too light."}, "notes": ["A carrier's mass is the harmonic mean over directions.", "The distance to the next band is the least at one k-point, among the states within 0.1 eV of the edge.", "Coordinates of k are in the reciprocal axes of the conventional cell.", "The remaining notes are on the crystal's structure and ground state.", "The gap in r²SCAN+rVV10 is typically 20 to 30% too narrow, by our tests."], "structure": {"cell": {"a": 5.129, "b": 4.746, "c": 12.138, "beta": 87.51}, "sites": [["N", "4e", 0.2475, 0.2456, 0.4955], ["H", "4e", 0.0922, 0.251, 0.9433], ["H", "4e", 0.2395, 0.063, 0.5438], ["H", "4e", 0.2382, 0.0772, 0.0471], ["H", "4e", 0.422, 0.2502, 0.9493], ["As", "4e", 0.2835, 0.7236, 0.2491], ["O", "4e", 0.2346, 0.7428, 0.6099], ["O", "4e", 0.3823, 0.144, 0.7497]], "relaxed_in": "r²SCAN+rVV10", "starting_structure": "a measured one from the Crystallography Open Database"}, "values": {"electron_mass_mₑ": 1.2, "electron_masses_by_direction_mₑ": {"along b": 0.6, "along a": 1.6, "normal to the ab plane": 4.2}, "electron_density_of_states_mass_mₑ": 2.6, "effective_density_of_conduction_states_at_300_K_per_cm3": 1.1e+20, "conduction_bottom_at": "near k = (0.5, 0.37, 0)", "distance_to_the_next_conduction_band_eV": 0.0, "hole_mass_mₑ": 2.7, "hole_masses_by_direction_mₑ": {"along b": 1.2, "at 3° from the normal to the ab plane": 4.6, "at 3° from a": 12}, "hole_density_of_states_mass_mₑ": 4.7, "effective_density_of_valence_states_at_300_K_per_cm3": 2.6e+20, "valence_top_at": "near k = (0.25, 0, 0.06)", "distance_to_the_next_valence_band_eV": 0.0}, "ground_state": {"method": "r²SCAN+rVV10", "program": "dft", "energy_above_hull_meV_per_atom": 0, "magnetic_order": "none"}, "notes_on_the_results": {"notes": ["The remaining notes are on the crystal's structure and ground state.", "Its volume ends 6% smaller than in the measured structure from which it began. The calculation leaves out thermal and zero-point expansion."]}, "run_times": {"this_property": ["r²SCAN+rVV10 single point with band energies, 6 runs (32 atoms, 32 k-points): from 7 s (bands at 56 k-points) to 21 s (bands at 320 k-points) on 16 vCPUs (AMD EPYC), summing to 86 s.", "r²SCAN+rVV10 single point with band energies (32 atoms, 32 k-points, bands at 2 k-points): 13 s on 4 vCPUs (AMD EPYC).", "BoltzTraP2, band interpolation and Boltzmann transport (32 atoms, 6 bands, 622 irreducible k-points): 27 s on 4 vCPUs (Intel Xeon).", "Together these used 26 vCPU-minutes."]}}